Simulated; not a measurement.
{"formula": "Sr3PtGa3Ge2", "space_group": "P-62m", "property": "orbital make-up of the electronic states", "method": {"name": "r²SCAN, with Löwdin's projections of the states", "program": "our DFT code", "known_error": "In our tests on 61 crystals, our DFT code and VASP agreed within 0.05 eV on a centre and 1 point on a share nine times in ten, but another choice of orbitals often changes a share by 10 to 60% of itself, and typically moves a centre by 0.1 eV, or by 0.3 for an early metal's d and 0.7 for a metal's p."}, "notes": ["Our DFT code projects the states on free atoms' orbitals, made orthogonal by Löwdin's method, and our own script averages over energy, so counts and shares are approximate.", "A shell's centre is the mean energy of the middle 80% of its filled states, over all its element's atoms, and its marks are the means around their 10% and 90% points. Its count includes its share of the bonds, so a formally empty shell has one too.", "Energies are from the Fermi level, and states are counted down to −12 eV, or −17 for Ga 4s, Ga 4p, Ge 4s and Ge 4p. A shell may have gaps between its marks, so its centre is a mean and needn't be a level. Weight in a distant band can pull a mark far out, and the centre too.", "Densities of states are of both spins, and are converged to about 5%, except beside narrow peaks and in dips. Those at the Fermi level are averaged over about 0.1 eV, so beside a steep edge they take in its tail.", "The rest of the states lies in shells that aren't named, such as most elements' outer s, or in no orbital, as between the atoms. Most metals' empty p shells aren't projected on, so their neighbours' counts and shares take in part of that weight.", "The empty d shell of Sr is projected on for the shares, and not for the counts.", "The d shell of Sr is wide enough to take in part of the neighbours' states, so its weight at the Fermi level can be too high.", "These states are calculated without spin–orbit coupling, which would split Pt 5d."], "structure": {"cell": {"a": 7.254, "c": 4.503}, "sites": [["Sr", "3f", 0.4219, 0, 0], ["Pt", "1a", 0, 0, 0], ["Ga", "3g", 0.7754, 0, 0.5], ["Ge", "2d", "1/3", "2/3", 0.5]], "relaxed_in": "r²SCAN", "starting_structure": "a calculated one from the Alexandria database"}, "values": {"filled_shells": {"Pt 5d": {"electrons_per_atom": 9.1, "centre_eV": -3.09, "lower_mark_eV": -4.3, "upper_mark_eV": -2.1}, "Ga 4s": {"electrons_per_atom": 1.3, "centre_eV": -6.06, "lower_mark_eV": -8.9, "upper_mark_eV": -2.0}, "Ga 4p": {"electrons_per_atom": 2.3, "centre_eV": -2.81, "lower_mark_eV": -7.5, "upper_mark_eV": -0.4}, "Ge 4s": {"electrons_per_atom": 1.6, "centre_eV": -7.83, "lower_mark_eV": -9.0, "upper_mark_eV": -4.2}, "Ge 4p": {"electrons_per_atom": 3.5, "centre_eV": -1.56, "lower_mark_eV": -4.4, "upper_mark_eV": -0.4}}, "states_at_the_fermi_level_per_eV_per_atom": 0.36, "mean_states_per_eV_per_atom_in_ranges_from_the_fermi_level": {"−1.5 to 0 eV": 0.57, "−0.3 to 0 eV": 0.54, "0 to 0.3 eV": 0.28, "0 to 1.5 eV": 0.28}, "shares_at_the_fermi_level_percent": {"Ga 4p": 34, "Ge 4p": 25, "Sr 4d": 24, "Pt 5d": 5, "Ga 4s": 5, "the rest": 6}, "states_at_the_fermi_level_per_eV_per_atom_of_its_element": {"Sr 4d": 0.26, "Pt 5d": 0.16, "Ga 4s": 0.052, "Ga 4p": 0.36, "Ge 4s": 0.007, "Ge 4p": 0.41}}, "ground_state": {"method": "r²SCAN", "program": "our DFT code", "energy_above_hull_meV_per_atom": 127, "magnetic_order": "none"}, "notes_on_the_results": {"notes": ["Within 1.5 eV of the Fermi level the density of states, per eV and atom and averaged over about 0.1 eV, is highest (0.95) at −0.85 eV. It stays above half of that from −1.13 to −0.58 eV. Within 1.5 eV of the Fermi level it is lowest (0.14) at +0.65 eV."]}, "run_times": {"this_property": ["Our DFT code, r²SCAN single point with density of states, 2 runs (9 atoms, 288 k-points, 1,815-point k-mesh for the density of states): 18 to 41 s each on 16 vCPUs.", "Of these, the runs added for the analysis of the shells (methods run: r²SCAN) used 11 vCPU-minutes.", "Of these, the runs added for the analysis of the Fermi level (methods run: r²SCAN) used 4.8 vCPU-minutes.", "A calculation may also rest on runs that weren't added for it."]}}